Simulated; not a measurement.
{"formula": "Ca(PF6)2", "space_group": "P-4m2", "property": "phonon spectrum", "method": {"name": "harmonic phonons by finite displacements in r²SCAN+rVV10", "program": "Our DFT code for the forces and phonopy 4.13 for the interpolation, with our own scripts for the force constants and sums", "known_error": "In our tests of r²SCAN, 11 of 136 crystals with a measured structure had an imaginary mode, and in 7 crystals whose lowest mode was at 20i to 73i cm⁻¹, VASP's lay within 9 cm⁻¹ of it."}, "notes": ["The force constants are from frozen waves at 6 distinct wavevectors, on a superlattice that is at least 10 Å across.", "The LO–TO splitting is from Born charges and ε∞ found by perturbation theory in our DFT code with r²SCAN.", "The optical frequencies at Γ are without the shift of the longitudinal modes.", "The zone's boundary is listed only where a wave doubles the cell.", "The dispersion's lines are in the reciprocal axes of the conventional cell, and run from Γ up to the wave that doubles the primitive cell. A point with * is interpolated, which is least sure for the lowest branches, and can make a real mode imaginary. At ζ = 0 the longitudinal modes have their shift for that direction.", "A negative frequency is an imaginary one.", "The remaining notes are on the crystal's structure and ground state.", "The gap of a halide in r²SCAN+rVV10 is typically 25 to 35% too narrow, by our tests."], "caution": "Some of these results are doubtful; see the notes after them.", "structure": {"cell": {"a": 5.118, "c": 7.268}, "sites": [["Ca", "1a", 0, 0, 0], ["P", "2g", 0, 0.5, 0.2537], ["F", "2g", 0, 0.5, 0.0209], ["F", "2g", 0, 0.5, 0.4674], ["F", "8l", 0.2203, 0.2743, 0.2398]], "relaxed_in": "r²SCAN+rVV10", "starting_structure": "a calculated one, made by putting other elements into a structure from the Materials Project or the Crystallography Open Database and relaxing it with the learned potential PET-OMat"}, "values": {"has_imaginary_modes": true, "most_imaginary_frequency_cm-1": -56, "most_imaginary_at": "Γ", "highest_frequency_cm-1": 978, "optical_frequencies_at_gamma_cm-1": [-56, -56, -21, 17, 75, 75, 101, 101, 123, 156, 156, 211, 294, 294, 310, 314, 326, 326, 461, 461, 474, 475, 476, 476, 519, 538, 538, 549, 562, 562, 563, 564, 565, 565, 718, 728, 818, 818, 837, 837, 901, 932], "highest_longitudinal_frequency_at_gamma_cm-1": 978, "frequencies_at_zone_boundary_cm-1": {"M": [-53, -39, 59, 71, 71, 72, 96, 96, 100, 109, 109, 141, 170, 197, 197, 292, 293, 314, 314, 330, 331, 458, 465, 465, 469, 470, 484, 524, 524, 538, 542, 553, 553, 567, 576, 607, 607, 717, 717, 820, 845, 847, 877, 910, 910], "Z": [-21, 17, 17, 17, 28, 28, 47, 66, 66, 84, 84, 110, 156, 156, 239, 294, 294, 311, 314, 326, 326, 463, 463, 475, 475, 475, 475, 522, 538, 538, 556, 562, 563, 565, 565, 566, 585, 723, 730, 820, 820, 834, 834, 948, 964], "A": [24, 44, 60, 67, 70, 70, 82, 90, 91, 109, 109, 136, 170, 195, 195, 292, 293, 314, 314, 330, 331, 460, 465, 465, 467, 472, 480, 525, 525, 539, 541, 553, 553, 570, 574, 601, 601, 718, 718, 830, 834, 858, 865, 916, 916], "R": [37, 39, 41, 45, 54, 56, 59, 65, 69, 87, 106, 136, 158, 196, 203, 287, 298, 310, 315, 327, 333, 462, 463, 470, 473, 473, 479, 532, 533, 533, 540, 550, 560, 560, 574, 581, 582, 719, 720, 800, 821, 849, 865, 944, 953], "X": [40, 42, 48, 56, 60, 60, 63, 66, 68, 86, 98, 128, 159, 197, 205, 288, 298, 312, 313, 324, 333, 463, 463, 469, 473, 474, 477, 532, 533, 533, 548, 554, 554, 560, 575, 580, 582, 720, 721, 801, 821, 882, 908, 913, 914]}, "dispersion_cm-1": {"(ζ, 0, 0)": {"ζ = 0": [-56, -54, -21, 0, 0, 0, 17, 75, 76, 101, 101, 123, 156, 208, 211, 294, 294, 310, 314, 326, 326, 461, 462, 474, 475, 476, 476, 519, 538, 543, 549, 562, 562, 563, 564, 565, 577, 718, 728, 818, 832, 837, 901, 922, 932], "ζ = 1/4*": [-39, -38, 20, 36, 45, 52, 59, 69, 86, 91, 97, 120, 157, 203, 208, 291, 296, 311, 314, 325, 330, 462, 462, 471, 474, 475, 476, 523, 535, 545, 548, 555, 559, 562, 569, 573, 579, 718, 726, 810, 829, 855, 904, 918, 925], "ζ = 1/2": [40, 42, 48, 56, 60, 60, 63, 66, 68, 86, 98, 128, 159, 197, 205, 288, 298, 312, 313, 324, 333, 463, 463, 469, 473, 474, 477, 532, 533, 533, 548, 554, 554, 560, 575, 580, 582, 720, 721, 801, 821, 882, 908, 913, 914]}, "(ζ, ζ, 0)": {"ζ = 0": [-56, -54, -21, 0, 0, 0, 17, 75, 76, 101, 101, 123, 156, 208, 211, 294, 294, 310, 314, 326, 326, 461, 462, 474, 475, 476, 476, 519, 538, 543, 549, 562, 562, 563, 564, 565, 577, 718, 728, 818, 832, 837, 901, 922, 932], "ζ = 1/4*": [-52, 32, 43, 53, 60, 64, 73, 80, 87, 90, 100, 121, 170, 196, 202, 293, 293, 312, 314, 328, 329, 460, 465, 468, 470, 472, 479, 523, 537, 541, 543, 553, 556, 567, 576, 582, 584, 717, 723, 822, 843, 847, 896, 906, 920], "ζ = 1/2": [-53, -39, 59, 71, 71, 72, 96, 96, 100, 109, 109, 141, 170, 197, 197, 292, 293, 314, 314, 330, 331, 458, 465, 465, 469, 470, 484, 524, 524, 538, 542, 553, 553, 567, 576, 607, 607, 717, 717, 820, 845, 847, 877, 910, 910]}, "(0, 0, ζ)": {"ζ = 0": [-56, -56, -21, 0, 0, 0, 17, 75, 75, 101, 101, 123, 156, 156, 238, 294, 294, 310, 314, 326, 326, 461, 461, 474, 476, 476, 476, 519, 538, 538, 561, 562, 562, 563, 565, 565, 589, 725, 728, 818, 818, 837, 837, 932, 978], "ζ = 1/4*": [-42, -42, -21, 17, 20, 20, 32, 71, 71, 94, 94, 117, 156, 156, 238, 294, 294, 311, 314, 326, 326, 462, 462, 474, 475, 475, 475, 521, 538, 538, 558, 562, 563, 564, 565, 565, 587, 724, 729, 819, 819, 836, 836, 938, 973], "ζ = 1/2": [-21, 17, 17, 17, 28, 28, 47, 66, 66, 84, 84, 110, 156, 156, 239, 294, 294, 311, 314, 326, 326, 463, 463, 475, 475, 475, 475, 522, 538, 538, 556, 562, 563, 565, 565, 566, 585, 723, 730, 820, 820, 834, 834, 948, 964]}}, "density_of_states": {"bin_width_cm-1": 50, "percent_of_modes": [6, 15, 3, 5, 2, 4, 9, 0, 0, 13, 9, 13, 0, 0, 4, 0, 6, 3, 4, 0], "percent_imaginary": 2.1}, "mean_frequency_cm-1": null, "zero_point_energy_meV_per_atom": null, "vibrational_entropy_J_per_K_mol_atoms": null, "isochoric_heat_capacity_J_per_K_mol_atoms": null}, "ground_state": {"method": "r²SCAN+rVV10", "program": "our DFT code", "energy_above_hull_meV_per_atom": 21, "magnetic_order": "none"}, "notes_on_the_results": {"notes": ["There are imaginary modes at 3 of the 6 wavevectors that were calculated. The lowest calculated mode is 56i cm⁻¹ at Γ. It has 98% of its kinetic energy on F. F moves furthest. So the crystal would distort at 0 K, unless zero-point motion prevents it. Heat can make such a structure stable, which harmonic phonons can't show.", "The sums over the modes don't count as values, since they need every mode to be real. With every imaginary mode, which is 2.1% of all, taken as a real one of the same size, the sums over the zone give a mean frequency of 406 cm⁻¹, a zero-point energy of 75.6 meV per atom, and at 298 K an entropy of 22.3 and a heat capacity of 17.6 J/(K·mol of atoms). The lowest gap in the spectrum runs from 141 to 156 cm⁻¹."]}, "run_times": {"this_property": ["Our DFT code, r²SCAN+rVV10 single point, 15 runs (15 atoms, 64 k-points): 12 to 16 s each on 4 vCPUs (AMD EPYC), summing to 3.6 min.", "Our DFT code, r²SCAN+rVV10 single point, 47 runs (30 atoms, 32 k-points): 7 to 14 s each on 16 vCPUs (AMD EPYC), summing to 8.1 min.", "Our DFT code, r²SCAN DFPT permittivity and Born charges with their ground state (15 atoms, 64 k-points, further k-points of its own for the field's response): 10 s on 16 vCPUs (AMD EPYC).", "phonopy, phonon spectrum and thermal properties from given force constants (15 atoms): 3 s on 4 vCPUs (AMD EPYC).", "phonopy, phonon density of states from given force constants (15 atoms): 2 s on 4 vCPUs (AMD EPYC).", "phonopy, phonon dispersion from given force constants (15 atoms): 2 s on 4 vCPUs (AMD EPYC).", "Together these used 2.4 vCPU-hours."]}}